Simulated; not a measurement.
{"formula": "Zr6NbAu", "space_group": "I4/mmm", "property": "Mössbauer parameters", "of": {"nucleus": "197Au"}, "method": {"name": "r²SCAN", "program": "dft", "known_error": "Those of linear gold(I) were 11 to 38% too small, and those of square-planar gold(III) up to 1.9 mm/s off, most of all where the measured one is near zero."}, "notes": ["Spin–orbit coupling is left out, which can move the gradients at and beside Au. In our tests it moved some heavy elements' by next to nothing, and Bi's in Bi₂Se₃ by over half.", "The line was fitted to shifts from −1.47 to +2.45 mm/s, so one outside that range may be further off."], "values": {"sites": {"Au": {"isomer_shift_mm_per_s": null, "quadrupole_splitting_mm_per_s": 0.2, "Vzz_1e21_V_per_m2": 1.86, "asymmetry": 0, "Vzz_axis": "along c"}}}, "structure": {"cell": {"a": 4.755, "c": 15.19}, "sites": [["Zr", "4e", 0, 0, 0.241], ["Zr", "8g", 0, 0.5, 0.1141], ["Nb", "2a", 0, 0, 0], ["Au", "2b", 0, 0, 0.5]], "relaxed_in": "r²SCAN", "starting_structure": "a calculated one from the Alexandria database"}, "ground_state": {"method": "r²SCAN", "program": "dft", "energy_above_hull_meV_per_atom": 103, "magnetic_order": "none"}, "notes_on_the_results": {"notes": ["The parameters are for atoms at rest. Velocities are for the γ ray of 77.3 keV. The splitting has the sign of eQVzz, for the ground level's tabulated quadrupole moment Q of +547 mb (Stone, IAEA, INDC(NDS)-0833, 2021).", "At Au the isomer shift comes out as +4.96 mm/s.", "By Löwdin's projections in the DFT code, Au's d orbitals hold 9.49 electrons, and dxy + dx²−y² − (dxz + dyz)/2 − dz² is −0.03, with z along the axis of Vzz. These counts move charge from anions to cations, so they compare only between sites with like neighbours, and to about 0.03 electron. A positive imbalance makes Vzz more positive, but uneven p orbitals, which aren't counted, often outweigh it.", "The isomer shift is against a source in Pt, from the density at the nucleus by a straight line that is fitted to the measured shifts of 12 sites. It misses those by nearly a fifth of their range, so the shift isn't given as a value."]}, "run_times": {"this_property": ["r²SCAN single point with electric field gradients (8 atoms, 2,304 k-points): 95 s on 4 vCPUs (Intel Xeon).", "r²SCAN single point with electric field gradients on a coarser k-mesh as a check (8 atoms, 1,125 k-points): 69 s on 4 vCPUs (Intel Xeon).", "r²SCAN single point (8 atoms, 512 k-points): 20 s on 4 vCPUs (AMD EPYC).", "Together these used 12 vCPU-minutes."]}}